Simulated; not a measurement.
{"formula": "SrAu2Si", "space_group": "Cmcm", "property": "plasma frequency and Fermi velocity", "method": {"name": "r²SCAN", "program": "The DFT code and BoltzTraP2 26.3.1", "known_error": "In our tests on 28 metals, its plasma frequencies missed the measured ones by 13% in the median and were mostly too high, most of all in the magnets Fe and FeSn, at 1.7 and 2.6 times the measured."}, "notes": ["BoltzTraP2 interpolated the bands from 505 irreducible k-points. The sums over the Fermi surface are at 300 K, without spin–orbit coupling. The plasma frequency is Drude's, unscreened. All electrons are taken to have one mean free path λ, which isn't calculated. Correlations that make electrons heavier are left out."], "structure": {"cell": {"a": 4.203, "b": 11.411, "c": 7.211}, "sites": [["Sr", "4c", 0, 0.0414, 0.25], ["Au", "8f", 0, 0.3393, 0.0547], ["Si", "4c", 0, 0.7609, 0.25]], "relaxed_in": "r²SCAN", "starting_structure": "a calculated one from the Alexandria database"}, "values": {"plasma_frequency_eV": 3.7, "rms_fermi_velocity_1e5_m_per_s": 6.0, "resistivity_times_mean_free_path_1e-16_ohm_m2": 22.6, "lowest_plasma_frequency_eV": 2.9, "highest_plasma_frequency_eV": 4.17, "resistivity_times_mean_free_path_along_best_axis_1e-16_ohm_m2": 18.8, "resistivity_times_mean_free_path_along_worst_axis_1e-16_ohm_m2": 37.0}, "ground_state": {"method": "r²SCAN", "program": "dft", "energy_above_hull_meV_per_atom": 109, "magnetic_order": "none"}, "notes_on_the_results": {"notes": ["The plasma frequency is 4.17 eV along c, 3.92 along a and 2.90 along b, with a root mean square of 3.70. On their own k-mesh, these sums have 0.32 states per eV and atom at the Fermi level.", "The resistivity times λ is 18.8 × 10⁻¹⁶ Ω m² along c, 19.1 along a and 37.0 along b, with a harmonic mean of 22.6."]}, "run_times": {"this_property": ["r²SCAN single point with band energies (8 atoms, 300 k-points, bands at 99 k-points): 22 s on 4 vCPUs (Intel Xeon).", "r²SCAN single point with band energies, 4 runs (8 atoms, 300 k-points): from 8 s (bands at 228 k-points) to 24 s (bands at 320 k-points) on 16 vCPUs, summing to 64 s.", "BoltzTraP2, band interpolation and Boltzmann transport, 3 runs (8 atoms, 5 bands): from 4 s (99 irreducible k-points) to 7 s (505 irreducible k-points) on 4 vCPUs (Intel Xeon), summing to 17 s.", "Together these used 20 vCPU-minutes."]}}